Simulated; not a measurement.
{"formula": "Gd(HF)(BF4)2F", "space_group": "P2_1/m", "property": "band gap", "method": {"name": "HSE06, without phonons or spin–orbit coupling", "program": "dft", "known_error": "In our tests on 19 halides to which it gave over 6 eV, HSE06 was 2 eV narrower than the measured gap on average."}, "notes": ["HSE06 with spin–orbit coupling isn't set up here for magnets.", "Coordinates of k are in the reciprocal axes of the conventional cell.", "The remaining notes are on the crystal's structure and ground state.", "r²SCAN can choose the wrong magnetic order, or give one to a crystal that really has none."], "caution": "The crystal's structure or ground state is in some doubt; see the notes after the results.", "structure": {"cell": {"a": 7.03, "b": 5.759, "c": 8.648, "beta": 113.12}, "sites": [["Gd", "2e", 0.2307, 0.25, 0.1553], ["B", "2e", 0.4223, 0.25, 0.8107], ["B", "2e", 0.7399, 0.25, 0.5499], ["H", "2e", 0.9417, 0.25, 0.3559], ["F", "2a", 0, 0, 0], ["F", "2e", 0.2761, 0.25, 0.8852], ["F", "2e", 0.3311, 0.25, 0.6405], ["F", "2e", 0.5692, 0.25, 0.3966], ["F", "2e", 0.9212, 0.25, 0.5211], ["F", "2e", 0.9437, 0.25, 0.2453], ["F", "4f", 0.2642, 0.5521, 0.3566], ["F", "4f", 0.4488, 0.5516, 0.1304]], "relaxed_in": "r²SCAN", "starting_structure": "a guess, made by putting other elements into another crystal's structure, and relaxing or resizing it with learned potentials"}, "values": {"band_gap_eV": 9.47, "gap_type": "direct", "valence_top_at": "zone-boundary point k = (0, 0, 0.5)", "conduction_bottom_at": "zone-boundary point k = (0, 0, 0.5)", "least_direct_gap_eV": 9.47, "band_gap_with_spin_orbit_eV": null}, "ground_state": {"method": "r²SCAN", "program": "dft", "energy_above_hull_meV_per_atom": 0, "band_gap_eV": 6.1, "magnetic_order": "antiferromagnetic", "kind_of_order_is_decided_in_this_method": false}, "notes_on_the_results": {"notes": ["The conduction bands are as low at the zone-boundary point k = (0.5, 0, 0), to within 0.01 eV.", "The remaining notes are on the crystal's structure and ground state.", "The magnetic order is undecided, since the lowest states are too close to rank with confidence.", "The gap depends on the order: in r²SCAN and on the same k-points, another state, with a net moment of 7.0 μB per formula unit, has a gap that is 0.08 eV narrower."]}, "run_times": {"this_property": ["HSE06 single point with band energies (28 atoms, 24 k-points, bands at 4 k-points, spin-polarised): 37 s on 16 vCPUs (AMD EPYC)."]}}